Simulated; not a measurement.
{"formula": "CaAl2O4", "space_group": "Pnma", "property": "electric field gradients and quadrupole couplings", "method": {"name": "r²SCAN", "program": "dft", "known_error": "In our tests on 74 crystals, 83 quadrupole couplings of various elements lay typically 10% from the measured ones, and within 25% four times in five, though small ones can be far off."}, "notes": ["The gradients are for atoms at rest. Vzz is the tensor's principal value of largest size. A coupling is the size of eQVzz/h, for the isotope's tabulated quadrupole moment Q (Stone, IAEA, INDC(NDS)-0833, 2021). A site's number counts its element's sites in the structure's order.", "The remaining notes are on the crystal's structure and ground state.", "The measured crystal that matches it was made under high pressure, and may be only metastable at normal pressure.", "A real form can lie above another if it is made at high pressure or temperature. DFT can also misrank two forms, as r²SCAN puts rutile above anatase, and hcp Co above bcc.", "The gap in r²SCAN is typically 20 to 30% too narrow, by our tests."], "caution": "Some of these results are doubtful; see the notes after them.", "structure": {"cell": {"a": 8.906, "b": 2.867, "c": 10.312}, "sites": [["Ca", "4c", 0.2421, 0.25, 0.1559], ["Al", "4c", 0.0617, 0.25, 0.3891], ["Al", "4c", 0.0814, 0.25, 0.8973], ["O", "4c", 0.0774, 0.25, 0.5719], ["O", "4c", 0.2967, 0.25, 0.8466], ["O", "4c", 0.3857, 0.25, 0.5196], ["O", "4c", 0.4738, 0.25, 0.2845]], "relaxed_in": "r²SCAN", "starting_structure": "a measured one from the Crystallography Open Database"}, "values": {"sites": {"Ca": {"Vzz_1e21_V_per_m2": -2.52, "asymmetry": 0.9, "isotope": "43Ca", "quadrupole_coupling_size_MHz": 2.48, "highest_NQR_line_MHz": 0.486}, "Al1": {"Vzz_1e21_V_per_m2": 0.64, "asymmetry": 0.88, "Vzz_axis": "at 80° to its shortest bond (to O)", "isotope": "27Al", "quadrupole_coupling_size_MHz": 2.28, "highest_NQR_line_MHz": 0.615}, "Al2": {"Vzz_1e21_V_per_m2": 0.75, "asymmetry": 0.96, "Vzz_axis": "towards a neighbouring O", "isotope": "27Al", "quadrupole_coupling_size_MHz": 2.66, "highest_NQR_line_MHz": 0.709}, "O1": {"Vzz_1e21_V_per_m2": -2.1, "asymmetry": 0.08, "isotope": "17O", "quadrupole_coupling_size_MHz": 1.3, "highest_NQR_line_MHz": 0.389}, "O2": {"Vzz_1e21_V_per_m2": -3.19, "asymmetry": 0.36, "isotope": "17O", "quadrupole_coupling_size_MHz": 1.97, "highest_NQR_line_MHz": 0.578}, "O3": {"Vzz_1e21_V_per_m2": -3.01, "asymmetry": 0.05, "isotope": "17O", "quadrupole_coupling_size_MHz": 1.86, "highest_NQR_line_MHz": 0.558}, "O4": {"Vzz_1e21_V_per_m2": -3.27, "asymmetry": 0.71, "isotope": "17O", "quadrupole_coupling_size_MHz": 2.03, "highest_NQR_line_MHz": 0.562}}}, "ground_state": {"method": "r²SCAN", "program": "dft", "energy_above_hull_meV_per_atom": 31, "magnetic_order": "none"}, "notes_on_the_results": {"notes": ["By Löwdin's projections, Al1's p orbital along the axis of Vzz holds 0.43 electrons, and the two across it 0.43 each on average; Al2's p orbital along the axis of Vzz holds 0.43 electrons, and the two across it 0.43 each on average. These counts move charge from anions to cations, so they compare only between sites with like neighbours, and to about 0.03 electron. So small an imbalance says little about the gradient.", "Where the asymmetry is near 1, Vzz's sign and axis say little.", "The remaining notes are on the crystal's structure and ground state.", "The crystal lies 31 meV per atom above another structure of this formula, one from the Materials Project in space group P2_1/m."]}, "run_times": {"this_property": ["r²SCAN single point with electric field gradients (28 atoms, 162 k-points): 4 s on 16 vCPUs (AMD EPYC).", "r²SCAN single point (28 atoms, 162 k-points): 12 s on 16 vCPUs (Intel Xeon).", "Together these used 4.3 vCPU-minutes."]}}